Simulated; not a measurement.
{"formula": "CsV2O4(IO3)3", "space_group": "Ima2", "property": "band gap", "method": {"name": "HSE06, without phonons or spin–orbit coupling, but for the values that name the coupling", "program": "dft", "known_error": "In our tests on 25 oxides of early transition metals to which it gave 2 to 4 eV, HSE06 missed the measured gap, mostly an edge of absorption, by 0.4 eV on average, and was usually too wide."}, "notes": ["HSE06's band edges were sought on its k-mesh, at points where the ground state's bands lie at or near their edges, and where its own levels pointed to a narrower gap. So a place that symmetry doesn't fix is usually taken from those bands, and is only rough.", "The change that spin–orbit coupling makes to the gap is from HSE06 made self-consistent with it.", "Coordinates of k are in the reciprocal axes of the conventional cell."], "values": {"band_gap_eV": 2.71, "gap_type": "direct", "valence_top_at": "near k = (0.83, 0, 0)", "conduction_bottom_at": "near k = (0.83, 0, 0)", "least_direct_gap_eV": 2.71, "band_gap_with_spin_orbit_eV": 2.71, "least_direct_gap_with_spin_orbit_eV": 2.71}, "structure": {"cell": {"a": 13.883, "b": 10.477, "c": 8.155}, "sites": [["Cs", "4b", 0.25, 0.1087, 0.0002], ["V", "8c", 0.129, 0.0169, 0.492], ["I", "4b", 0.25, 0.7312, 0.2198], ["I", "8c", 0.0075, 0.2446, 0.2661], ["O", "4a", 0, 0, 0.5299], ["O", "4b", 0.25, 0.5134, 0.9118], ["O", "4b", 0.25, 0.6719, 0.4256], ["O", "8c", 0.0198, 0.1661, 0.9524], ["O", "8c", 0.0979, 0.6454, 0.8081], ["O", "8c", 0.1041, 0.123, 0.3005], ["O", "8c", 0.1491, 0.6286, 0.1468], ["O", "8c", 0.1517, 0.1276, 0.6227]], "relaxed_in": "r²SCAN", "starting_structure": "a calculated one from the Materials Project"}, "ground_state": {"method": "r²SCAN", "program": "dft", "energy_above_hull_meV_per_atom": 0, "band_gap_eV": 1.78, "band_gap_with_spin_orbit_eV": 1.78, "magnetic_order": "none"}, "run_times": {"this_property": ["HSE06 single point with band energies (38 atoms, 3×3×3 k-mesh, bands at 7 k-points): 96 s on 32 vCPUs (Intel Xeon).", "HSE06 single point with band energies (38 atoms, 2×2×2 k-mesh, bands at 2 k-points): 50 s on 16 vCPUs (Intel Xeon).", "HSE06+SOC single point with band energies (38 atoms, 2×2×2 k-mesh, bands at 2 k-points): 5.5 min on 32 vCPUs (Intel Xeon).", "Together these used 4.0 vCPU-hours."]}}